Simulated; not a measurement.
{"formula": "BaIn2Se2S2", "space_group": "Cccm", "property": "infrared spectrum", "method": {"name": "r²SCAN+rVV10, from the harmonic vibrations at Γ and the Born charges, with the response to a field in r²SCAN", "program": "dft", "known_error": "In our tests of r²SCAN on 200 measured infrared and Raman lines of 41 crystals, half of the frequencies were within 1.6% and nine in ten within 7%, soft ones worst, but no intensity was compared with a measurement."}, "notes": ["By symmetry, the optical modes are 5Ag + 6B1g + 5B2g + 5B3g, seen in Raman spectra alone; 3B1u + 6B2u + 6B3u, seen in infrared spectra alone; and 3Au, seen in neither.", "Only a few kinds of bond are examined in naming a mode's motion, so it may also stretch others.", "The lines are at their harmonic, transverse frequencies. Stability away from Γ wasn't calculated. Intensities are areas, averaged over directions and for a mole of the formula as it's written. A relative one has the largest as 100, and is null where symmetry forbids the line. Brackets give the direction of the field that is absorbed. Only the main shares of the kinetic energy are given.", "The remaining notes are on the crystal's structure and ground state.", "The gap in r²SCAN+rVV10 is typically 20 to 30% too narrow, by our tests."], "caution": "Some of these results are doubtful; see the notes after them.", "values": {"infrared_active_lines": 15, "strongest_line_cm-1": 174, "its_intensity_km_per_mol": 299, "total_intensity_km_per_mol": 1714, "highest_polar_longitudinal_frequency_cm-1": 328, "lines": [{"frequency_cm-1": 41, "symmetry": "B3g", "relative_intensity": null, "raman_active": true, "kinetic_energy": "Ba 67%, Se 26%"}, {"frequency_cm-1": 47, "symmetry": "B2u (∥ b)", "relative_intensity": 1, "raman_active": false, "kinetic_energy": "In 58%, Se 30%"}, {"frequency_cm-1": 48, "symmetry": "B2g", "relative_intensity": null, "raman_active": true, "kinetic_energy": "Se 48%, In 28%, Ba 24%"}, {"frequency_cm-1": 50, "symmetry": "B3g", "relative_intensity": null, "raman_active": true, "kinetic_energy": "In 50%, Se 35%"}, {"frequency_cm-1": 50, "symmetry": "B3u (∥ a)", "relative_intensity": 0, "raman_active": false, "kinetic_energy": "In 40%, Se 33%"}, {"frequency_cm-1": 58, "symmetry": "Au", "relative_intensity": null, "raman_active": false, "kinetic_energy": "In 59%, Se 39%"}, {"frequency_cm-1": 62, "symmetry": "B3u (∥ a)", "relative_intensity": 2, "raman_active": false, "kinetic_energy": "Ba 47%, In 41%"}, {"frequency_cm-1": 68, "symmetry": "B2g", "relative_intensity": null, "raman_active": true, "kinetic_energy": "In 38%, Ba 35%, Se 28%"}, {"frequency_cm-1": 74, "symmetry": "B1g", "relative_intensity": null, "raman_active": true, "kinetic_energy": "In 89%"}, {"frequency_cm-1": 78, "symmetry": "Ag", "relative_intensity": null, "raman_active": true, "kinetic_energy": "In 90%"}, {"frequency_cm-1": 82, "symmetry": "B1u (∥ c)", "relative_intensity": 5, "raman_active": false, "kinetic_energy": "Ba 67%, In 17%"}, {"frequency_cm-1": 87, "symmetry": "B2u (∥ b)", "relative_intensity": 2, "raman_active": false, "kinetic_energy": "Ba 44%, In 37%"}, {"frequency_cm-1": 100, "symmetry": "B1g", "relative_intensity": null, "raman_active": true, "kinetic_energy": "Ba 98%"}, {"frequency_cm-1": 113, "symmetry": "B3g", "relative_intensity": null, "raman_active": true, "kinetic_energy": "Se 73%, Ba 16%"}, {"frequency_cm-1": 122, "symmetry": "B2g", "relative_intensity": null, "raman_active": true, "kinetic_energy": "Se 47%, Ba 35%"}, {"frequency_cm-1": 124, "symmetry": "B3u (∥ a)", "relative_intensity": 3, "raman_active": false, "kinetic_energy": "Se 66%, Ba 15%, In 15%"}, {"frequency_cm-1": 129, "symmetry": "B2u (∥ b)", "relative_intensity": 37, "raman_active": false, "kinetic_energy": "Se 61%, Ba 30%"}, {"frequency_cm-1": 139, "symmetry": "Ag", "relative_intensity": null, "raman_active": true, "kinetic_energy": "In 57%, Se 38%"}, {"frequency_cm-1": 141, "symmetry": "B1g", "relative_intensity": null, "raman_active": true, "kinetic_energy": "In 50%, Se 45%"}, {"frequency_cm-1": 156, "symmetry": "B3g", "relative_intensity": null, "raman_active": true, "kinetic_energy": "S 96%"}, {"frequency_cm-1": 158, "symmetry": "B2g", "relative_intensity": null, "raman_active": true, "kinetic_energy": "S 90%"}, {"frequency_cm-1": 173, "symmetry": "Au", "relative_intensity": null, "raman_active": false, "kinetic_energy": "S 81%, Se 16%"}, {"frequency_cm-1": 174, "symmetry": "B1u (∥ c)", "relative_intensity": 100, "raman_active": false, "kinetic_energy": "S 85%"}, {"frequency_cm-1": 176, "symmetry": "B3u (∥ a)", "relative_intensity": 75, "raman_active": false, "kinetic_energy": "Se 66%, In 30%", "motion": "stretches In–Se"}, {"frequency_cm-1": 177, "symmetry": "B3g", "relative_intensity": null, "raman_active": true, "kinetic_energy": "Se 66%, In 32%", "motion": "stretches In–Se"}, {"frequency_cm-1": 184, "symmetry": "B2u (∥ b)", "relative_intensity": 10, "raman_active": false, "kinetic_energy": "Se 70%, In 26%", "motion": "stretches In–Se"}, {"frequency_cm-1": 185, "symmetry": "B2g", "relative_intensity": null, "raman_active": true, "kinetic_energy": "Se 71%, In 26%", "motion": "stretches In–Se"}, {"frequency_cm-1": 205, "symmetry": "B1u (∥ c)", "relative_intensity": 50, "raman_active": false, "kinetic_energy": "Se 60%, In 39%", "motion": "stretches In–Se"}, {"frequency_cm-1": 220, "symmetry": "Ag", "relative_intensity": null, "raman_active": true, "kinetic_energy": "Se 61%, In 30%", "motion": "stretches In–Se"}, {"frequency_cm-1": 224, "symmetry": "B1g", "relative_intensity": null, "raman_active": true, "kinetic_energy": "Se 54%, In 36%", "motion": "stretches In–Se"}, {"frequency_cm-1": 238, "symmetry": "Au", "relative_intensity": null, "raman_active": false, "kinetic_energy": "Se 45%, In 38%, S 18%", "motion": "stretches In–Se"}, {"frequency_cm-1": 239, "symmetry": "B3u (∥ a)", "relative_intensity": 89, "raman_active": false, "kinetic_energy": "S 84%", "motion": "stretches In–S"}, {"frequency_cm-1": 239, "symmetry": "B2u (∥ b)", "relative_intensity": 27, "raman_active": false, "kinetic_energy": "S 84%", "motion": "stretches In–S"}, {"frequency_cm-1": 250, "symmetry": "B1g", "relative_intensity": null, "raman_active": true, "kinetic_energy": "S 89%", "motion": "stretches In–S"}, {"frequency_cm-1": 251, "symmetry": "Ag", "relative_intensity": null, "raman_active": true, "kinetic_energy": "S 90%", "motion": "stretches In–S"}, {"frequency_cm-1": 302, "symmetry": "B3u (∥ a)", "relative_intensity": 89, "raman_active": false, "kinetic_energy": "S 79%, In 21%", "motion": "stretches In–S"}, {"frequency_cm-1": 303, "symmetry": "B2u (∥ b)", "relative_intensity": 81, "raman_active": false, "kinetic_energy": "S 79%, In 21%", "motion": "stretches In–S"}, {"frequency_cm-1": 337, "symmetry": "B1g", "relative_intensity": null, "raman_active": true, "kinetic_energy": "S 85%", "motion": "stretches In–S"}, {"frequency_cm-1": 342, "symmetry": "Ag", "relative_intensity": null, "raman_active": true, "kinetic_energy": "S 85%", "motion": "stretches In–S"}]}, "structure": {"cell": {"a": 6.68, "b": 11.146, "c": 11.118}, "sites": [["Ba", "4a", 0, 0, 0.25], ["In", "8l", 0.0035, 0.2711, 0], ["Se", "8k", 0.25, 0.25, 0.3236], ["S", "8l", 0.2212, 0.0834, 0]], "relaxed_in": "r²SCAN+rVV10", "starting_structure": "a calculated one, made by putting other elements into a structure from the Materials Project or the Crystallography Open Database and relaxing it with the learned potential PET-OMat"}, "ground_state": {"method": "r²SCAN+rVV10", "program": "dft", "energy_above_hull_meV_per_atom": 13, "magnetic_order": "none"}, "notes_on_the_results": {"notes": ["The second strongest line, at 302 cm⁻¹, is 89% as strong as the strongest, so a small error could make them change places.", "The Born charges, as means over directions and each element's atoms, are 2.67 for Ba, 2.73 for In, −1.91 for Se and −2.16 for S. A line's dipole needn't follow from the mean Born charges, since their principal values run from 2.05 to 3.03 for Ba, from 2.07 to 3.70 for In, from −2.30 to −1.34 for Se and from −2.60 to −1.79 for S."]}, "run_times": {"this_property": ["r²SCAN+rVV10 finite-difference Γ-point phonons with their ground state (14 atoms, 48 k-points): 1.8 min on 16 vCPUs (Intel Xeon).", "r²SCAN DFPT permittivity and Born charges with their ground state (14 atoms, 48 k-points, further k-points of its own for the field's response): 40 s on 16 vCPUs (AMD EPYC).", "Together these used 40 vCPU-minutes."]}}